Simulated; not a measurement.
{"formula": "NbCrGe", "space_group": "Pnma", "property": "magnetic ordering temperature, exchange couplings and magnons", "method": {"name": "r²SCAN linear response, with a classical Monte Carlo", "program": "The DFT code and UppASD 6.0.2"}, "notes": ["The spins are turned slightly, with all the electrons free to relax, and the energy is mapped on E = −Σ J e·e over pairs of unit vectors, so a positive J favours parallel spins.", "The Curie–Weiss temperature is much rougher than an ordering temperature, and can have the wrong sign where couplings compete.", "A coupling's neighbours are the number of such pairs that an atom of its first site has, on average.", "The remaining notes are on the crystal's structure and ground state.", "r²SCAN can give a metal moments that are too large, or that the real one lacks, and can choose the wrong order.", "r²SCAN's large moments on Cr made several metals' volumes over 5% too large in our tests."], "caution": "Some of these results are doubtful; see the notes after them.", "structure": {"cell": {"a": 6.4, "b": 3.755, "c": 7.74}, "sites": [["Nb", "4c", 0.0358, 0.25, 0.1738], ["Cr", "4c", 0.1364, 0.25, 0.5553], ["Ge", "4c", 0.2551, 0.25, 0.8641]], "relaxed_in": "r²SCAN", "starting_structure": "a calculated one from the Alexandria database"}, "values": {"neel_temperature_K": 1370, "mean_field_temperature_K": 1920, "curie_weiss_temperature_K": -709, "model_keeps_the_order": true, "magnon_bandwidth_meV": 472, "fastest_magnon_speed_km_per_s": 120, "mean_spins_with_what_they_induce_μB": {"Cr": 2.5}, "chief_couplings": [{"pair": "Cr–Cr", "distance_Å": 2.7, "neighbours": 2, "spins": "opposed", "J_meV": -131.6}, {"pair": "Cr–Cr", "distance_Å": 3.76, "neighbours": 2, "spins": "parallel", "J_meV": 27.0}, {"pair": "Cr–Cr", "distance_Å": 4.4, "neighbours": 2, "spins": "parallel", "J_meV": 21.9}, {"pair": "Cr–Cr", "distance_Å": 4.54, "neighbours": 4, "spins": "opposed", "J_meV": -16.0}, {"pair": "Cr–Cr", "distance_Å": 5.09, "neighbours": 2, "spins": "opposed", "J_meV": -8.5}, {"pair": "Cr–Cr", "distance_Å": 5.78, "neighbours": 4, "spins": "parallel", "J_meV": 10.5}]}, "ground_state": {"method": "r²SCAN", "program": "dft", "energy_above_hull_meV_per_atom": 0, "magnetic_order": "antiferromagnetic"}, "notes_on_the_results": {"notes": ["In this calculation it is a metal. The moment on Nb (0.28 μB) counts as induced, and not as a spin. Induced moments are by Hirshfeld's partitioning.", "All of one atom's couplings add up to: Cr +495 meV. In such a sum each counts as positive where it favours this order. The model fades them out between 12 and 24 Å, and each sum is of the faded ones, though the chief couplings are given whole. In the model, parallel spins lie 339 meV per spin above this order, with the structure held.", "In the model this order is stable against every small turn, so no spiral, canting or other order lies lower.", "The magnons are from linear spin-wave theory without anisotropy. The higher magnons would be broadened by the electrons' spin flips.", "The response is on a k-mesh of 500 points, with a smearing of 0.1 eV.", "A metal's distant couplings converge slowly. In our test on 142 metals of up to 16 atoms, by the force theorem, a k-mesh 1.5 times as fine, with the couplings faded out by 36 Å, changed the mean-field temperature by a median 1%. It changed those stiffnesses and magnon speeds that we would give as values by a median 3%, and one in ten by over 14%, and it reversed the order's stability against small turns in 9 of the metals."]}, "run_times": {"this_property": ["r²SCAN single point (12 atoms, 90 k-points, spin-polarised, light settings): 26 s on 4 vCPUs (Intel Xeon).", "r²SCAN single point with exchange couplings (12 atoms, 500 k-points, spin-polarised): 10 min on 16 vCPUs (Intel Xeon).", "UppASD, classical Heisenberg Monte Carlo temperature scan with the model's ground state and spin waves (4 spins and 2,468 couplings per cell, supercells of some thousands of spins): 4.7 min on 4 vCPUs (AMD EPYC).", "Together these used 3.1 vCPU-hours."]}}